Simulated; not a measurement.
{"formula": "Rb2MnSeS2", "space_group": "C2/m", "property": "Bader charges", "method": {"name": "r²SCAN+rVV10, with Bader's analysis of the density", "program": "our DFT code", "known_error": "In our tests on over 100 crystals, our DFT code's and VASP's mean charges of an element differed by 0.01 e in the median, and by about 0.3 e at most, in perchlorates, where our DFT code's match a calculation with all the electrons."}, "notes": ["Sites are numbered by element in the order of the structure's list, and are given only where an element's atoms differ by 0.05 e or more.", "A Bader charge is not an oxidation state: in a salt it's usually smaller, and in an alloy it also counts how the atoms share the space.", "Our own script averages the atoms' charges, and gives any maximum of the density on a bond between two like atoms of a non-metal or metalloid to those atoms.", "The remaining notes are on the crystal's structure and ground state.", "Without a U, the gap in r²SCAN+rVV10 of a compound with moments on an open d shell can be several times too narrow.", "r²SCAN+rVV10 can choose the wrong magnetic order, or give one to a crystal that really has none."], "values": {"mean_charges_e": {"Rb": 0.82, "Mn": 1.13, "Se": -0.87, "S": -0.95}, "charges_of_unlike_sites_e": {"S1": -0.91, "S2": -0.99}, "mean_basin_volumes_Å3": {"Rb": 28.4, "Mn": 11.6, "Se": 40.9, "S": 34.8}}, "structure": {"cell": {"a": 12.809, "b": 6.846, "c": 9.405, "beta": 119.84}, "sites": [["Rb", "4i", 0.0816, 0, 0.3612], ["Rb", "4i", 0.299, 0, 0.1685], ["Mn", "4i", 0.3922, 0, 0.8336], ["Se", "4i", 0.388, 0, 0.5896], ["S", "4g", 0, 0.2613, 0], ["S", "4i", 0.2065, 0, 0.7643]], "relaxed_in": "r²SCAN+rVV10", "starting_structure": "a calculated one from the Open Quantum Materials Database"}, "ground_state": {"method": "r²SCAN+rVV10", "program": "our DFT code", "energy_above_hull_meV_per_atom": 98, "magnetic_order": "antiferromagnetic"}, "run_times": {"this_property": ["Our DFT code, r²SCAN+rVV10 single point with Bader charges (24 atoms, 72 k-points, spin-polarised): 82 s on 16 vCPUs (Intel Xeon)."]}}